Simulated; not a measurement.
{"formula": "ScWN3", "space_group": "R3c", "property": "electric field gradients and quadrupole couplings", "method": {"name": "r²SCAN", "program": "dft", "known_error": "In our tests on 74 crystals, 83 quadrupole couplings of various elements lay typically 10% from the measured ones, and within 25% four times in five, though small ones can be far off."}, "notes": ["The gradients are for atoms at rest. Vzz is the tensor's principal value of largest size. A coupling is the size of eQVzz/h, for the isotope's tabulated quadrupole moment Q (Stone, IAEA, INDC(NDS)-0833, 2021).", "Spin–orbit coupling is left out, which can move the gradients at and beside W. In our tests it moved some heavy elements' by next to nothing, and Bi's in Bi₂Se₃ by over half.", "We haven't compared a gradient at W with measurement, so the known error doesn't cover it.", "The remaining notes are on the crystal's structure and ground state.", "The gap in r²SCAN is typically 20 to 30% too narrow, by our tests.", "With spin–orbit coupling a gap in r²SCAN is usually too narrow, so it needn't be nearer the real one than the gap without."], "values": {"sites": {"Sc": {"Vzz_1e21_V_per_m2": 2.03, "asymmetry": 0.0, "Vzz_axis": "along c", "isotope": "45Sc", "quadrupole_coupling_size_MHz": 10.8, "highest_NQR_line_MHz": 2.31}, "W": {"Vzz_1e21_V_per_m2": 15.0, "asymmetry": 0.0}, "N": {"Vzz_1e21_V_per_m2": -1.82, "asymmetry": 0.41, "isotope": "14N", "quadrupole_coupling_size_MHz": 0.902, "highest_NQR_line_MHz": 0.769}}}, "structure": {"cell": {"a": 5.318, "c": 14.16}, "sites": [["Sc", "6a", 0, 0, 0], ["W", "6a", 0, 0, 0.2207], ["N", "18b", 0.0545, 0.3402, 0.2782]], "relaxed_in": "r²SCAN", "starting_structure": "a calculated one from the Alexandria database"}, "ground_state": {"method": "r²SCAN", "program": "dft", "energy_above_hull_meV_per_atom": 49, "magnetic_order": "none"}, "run_times": {"this_property": ["r²SCAN single point with electric field gradients (10 atoms, 7×7×7 k-mesh): 6 s on 4 vCPUs (AMD EPYC)."]}}